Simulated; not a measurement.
{"formula": "Sc6Ni2Sn", "space_group": "Immm", "property": "orbital make-up of the electronic states", "method": {"name": "r²SCAN, with Löwdin's projections of the states", "program": "our DFT code", "known_error": "In our tests on 61 crystals, our DFT code and VASP agreed within 0.05 eV on a centre and 1 point on a share nine times in ten, but another choice of orbitals often changes a share by 10 to 60% of itself, and typically moves a centre by 0.1 eV, or by 0.3 for an early metal's d and 0.7 for a metal's p."}, "notes": ["Our DFT code projects the states on free atoms' orbitals, made orthogonal by Löwdin's method, and our own script averages over energy, so counts and shares are approximate.", "A shell's centre is the mean energy of the middle 80% of its filled states, over all its element's atoms, and its marks are the means around their 10% and 90% points. Its count includes its share of the bonds, so a formally empty shell has one too.", "Energies are from the Fermi level, and states are counted down to −12 eV, or −17 for Sc 3d, Sn 5s and Sn 5p. A shell may have gaps between its marks, so its centre is a mean and needn't be a level. Weight in a distant band can pull a mark far out, and the centre too.", "Densities of states are of both spins, and are converged to about 5%, except beside narrow peaks and in dips. Those at the Fermi level are averaged over about 0.1 eV, so beside a steep edge they take in its tail.", "The rest of the states lies in shells that aren't named, such as most elements' outer s, or in no orbital, as between the atoms. Most metals' empty p shells aren't projected on, so their neighbours' counts and shares take in part of that weight.", "The d shell of Sc is wide enough to take in part of the neighbours' states, so its weight in the filled states and at the Fermi level can be too high.", "These states are calculated without spin–orbit coupling, which would split Sn 5p."], "values": {"filled_shells": {"Sc 3d": {"electrons_per_atom": 1.9, "centre_eV": -1.52, "lower_mark_eV": -3.5, "upper_mark_eV": -0.2}, "Ni 3d": {"electrons_per_atom": 8.8, "centre_eV": -2.37, "lower_mark_eV": -3.0, "upper_mark_eV": -1.5}, "Sn 5s": {"electrons_per_atom": 1.4, "centre_eV": -8.03, "lower_mark_eV": -8.5, "upper_mark_eV": -5.1}, "Sn 5p": {"electrons_per_atom": 3.5, "centre_eV": -2.72, "lower_mark_eV": -4.2, "upper_mark_eV": -1.2}}, "states_at_the_fermi_level_per_eV_per_atom": 0.52, "mean_states_per_eV_per_atom_in_ranges_from_the_fermi_level": {"−1.5 to 0 eV": 0.76, "−0.3 to 0 eV": 0.81, "0 to 0.3 eV": 0.84, "0 to 1.5 eV": 1.3}, "shares_at_the_fermi_level_percent": {"Sc 3d": 73, "Ni 3d": 8, "Sn 5p": 2, "the rest": 17}, "states_at_the_fermi_level_per_eV_per_atom_of_its_element": {"Sc 3d": 0.57, "Ni 3d": 0.17, "Sn 5s": 0.013, "Sn 5p": 0.098}}, "structure": {"cell": {"a": 8.808, "b": 8.937, "c": 9.377}, "sites": [["Sc", "8l", 0, 0.2852, 0.2303], ["Sc", "8m", 0.1998, 0, 0.1762], ["Sc", "8n", 0.2953, 0.3154, 0], ["Ni", "4g", 0, 0.1435, 0], ["Ni", "4i", 0, 0, 0.3687], ["Sn", "2b", 0, 0.5, 0.5], ["Sn", "2d", 0.5, 0, 0.5]], "relaxed_in": "r²SCAN", "starting_structure": "a calculated one from the Alexandria database"}, "ground_state": {"method": "r²SCAN", "program": "our DFT code", "energy_above_hull_meV_per_atom": 13, "magnetic_order": "none"}, "notes_on_the_results": {"notes": ["Within 1.5 eV of the Fermi level the density of states, per eV and atom and averaged over about 0.1 eV, is highest (1.86) at +0.90 eV. Within 1.5 eV of the Fermi level it is lowest (0.52) at the Fermi level."]}, "run_times": {"this_property": ["Our DFT code, r²SCAN single point with density of states (18 atoms, 6×6×6 k-mesh, 11×11×11 k-mesh for the density of states): 55 s on 16 vCPUs (AMD EPYC)."]}}